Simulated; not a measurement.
{"formula": "FrZn4P3", "space_group": "P4/mmm", "property": "spin–orbit splittings at the band edges", "method": {"name": "r²SCAN with spin–orbit coupling", "program": "dft", "known_error": "In our tests on 11 semiconductors with no atom heavier than tellurium, r²SCAN's split-off energies were typically 5% under the measured ones (in Carrier and Wei, arXiv:cond-mat/0403409), while its gaps are usually too narrow, and its spin splittings have had only one test against measurement (Sakano et al., arXiv:1205.3005)."}, "notes": ["The bands, and so the gap, were made self-consistent with spin–orbit coupling, with no atom moved.", "The crystal has an inversion, which with time reversal keeps every level twofold, so no band's spins are split.", "The remaining notes are on the crystal's structure and ground state.", "Rough estimates, from structures that learned potentials relaxed, put some other structures of this formula higher, and DFT didn't calculate them.", "Nearly all the compounds of Fr from which the hull is built are copies of like elements' compounds, so a missing competing phase is likelier than usual."], "caution": "The crystal's structure or ground state is in some doubt; see the notes after the results.", "structure": {"cell": {"a": 4.069, "c": 10.559}, "sites": [["Fr", "1a", 0, 0, 0], ["Zn", "4i", 0, 0.5, 0.3514], ["P", "1b", 0, 0, 0.5], ["P", "2h", 0.5, 0.5, 0.2316]], "relaxed_in": "r²SCAN", "starting_structure": "a guess, made by putting other elements into another crystal's structure, with its cell estimated from like compounds, by learned potentials and a fit to DFT's volumes"}, "values": {"r²SCAN_gap_without_the_coupling_eV": 0.35, "r²SCAN_gap_with_the_coupling_eV": 0.33, "valence_top_at": "Γ", "conduction_bottom_at": "Γ", "valence_split_off_energy_eV": 0.1, "valence_spin_splitting_meV": 0, "valence_spin_splitting_coefficient_α_eV_Å": 0, "conduction_spin_splitting_meV": 0, "conduction_spin_splitting_coefficient_α_eV_Å": 0}, "ground_state": {"method": "r²SCAN", "program": "dft", "energy_above_hull_meV_per_atom": 0, "magnetic_order": "none"}, "notes_on_the_results": {"notes": ["Without the coupling, the valence edge at Γ has three levels within 52 meV. With it, the second pair of levels there lies 7.3 meV lower than the first, and the third 119 meV lower. That fits one threefold level which the crystal field has split, with a split-off energy of 104 meV, though the levels' orbitals weren't examined.", "Without the coupling, the conduction edge isn't a threefold level that lies clear of the other bands, so it gets no split-off energy.", "The remaining notes are on the crystal's structure and ground state.", "In r²SCAN, a gap as narrow as this crystal's is often half the real one, or less."]}, "run_times": {"this_property": ["r²SCAN+SOC single point with band energies (8 atoms, 100 k-points, with a search for the band edges over many further k-points): 81 s on 16 vCPUs (Intel Xeon)."]}}